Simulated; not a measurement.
{"step": "AlCl* → Al* + Cl*", "face": "IrAl(110)", "about": "Part of a network of reactions for the thermal atomic layer deposition of IrAl on itself. The slab was cut from the crystal at rev-vdW-DF2's lattice (a = 3.006 Å), and is 6.5 Å thick, with its lowest 50% of atoms held and Al and Ir outermost. In rev-vdW-DF2 it had the lowest surface energy, by only 1 to 3%, of 8 endings of 5 low-index faces that aren't polar, each in its smallest cell, at chemical potentials midway between those of the film's equilibria with its two neighbouring solids. In rev-vdW-DF2's tests of this slab with Cl, CO and an adatom, a finer k-mesh than the energies' moved an energy of adsorption by up to 0.04 eV (2.2%), a wider cell (where the site was the same) by 0.02 eV (1.0%), and more held layers by 0.08 eV (4.1%), where the percentages are of those energies' mean size.", "method": "Plane-wave PAW DFT in our DFT code. rev-vdW-DF2 made the structures and vibrations, from starts that learned potentials proposed, and r²SCAN+rVV10, optB88-vdW and RPBE are single points on those structures. optB88-vdW is close kin to rev-vdW-DF2, so their agreement shows little, and RPBE has no dispersion, so it binds large fragments too weakly. A star marks what is adsorbed. Each fragment is alone in its cell on a clean face, where a film that grows is crowded and rough. Energies are electronic, with no zero-point energy unless they say so. The slab is Al32Ir32, with its lowest 32 atoms held, in a cell of 1.02 nm² by 22.5 Å, with a dipole correction. Its k-mesh is 2×2 shifted for structures and 3×3 for energies, which are extrapolated from a Gaussian smearing of 0.2 eV. Each energy had a search for lower electronic states. rev-vdW-DF2's also tested for a magnet, and the other methods have spin only where it found one. Wavenumbers are with the slab held still, so by the reduced mass the stretch of a bond to one of its atoms is too low, by up to about half where that atom is much the lighter. Reactants and products are each at their lowest found, and apart, from runs that aren't among those timed here. Free molecules and solids were relaxed in rev-vdW-DF2 too, in cells and meshes of their own, and each method has one cutoff for them and the slab. Atoms count as bonded within 1.22 times the sum of their covalent radii plus 0.1 Å, and hollows of different stacking aren't told apart.", "search": "The learned potential PET-MAD began 18 scans and 40 guesses with the bonds half made, and refined the lowest, which it also tried at 24 other places. Another learned potential climbed from 32 copies of the lowest tops. DFT tried 1 of the lowest paths, and a lower one may exist. Moves between sites and conformers are taken to be faster than the step. One calculator jumped between all these structures, which is the likely cause of any warning on its trajectory's energy.", "known_errors": ["Against 15 barriers of small molecules on Ru, Rh, Ir and NiAl, derived from measurements (three are those of functionals that match molecular beams, one of them RPBE), the mean absolute error was 0.41 eV (46% of the mean size) in rev-vdW-DF2, 0.50 (55%) in r²SCAN+rVV10, 0.35 (39%) in optB88-vdW and 0.16 (18%) in RPBE. On average rev-vdW-DF2 put the 7 from the gas 0.56 eV (77%) too low, the 5 splittings on the surface 0.29 eV (31%) too low and the 3 recombinations 0.28 eV (22%) too high. In rev-vdW-DF2, 29 differences between them of over 0.2 eV (0.87 on average) were 58% off, and 86% had the right sign. So rev-vdW-DF2 missed our pass mark (0.2 eV and 25%, with differences under 50% off and 85% right in sign). RPBE met it. Trends between faces are barely tested. No measured case had a halogen, a precursor or a large ligand, or was on Mo or a silicide.", "In all 26 whole reactions that were checked against tabulated enthalpies (of metal halides, carbonyls and RuO₄), all four methods put the way from the gaseous precursor to the film too far uphill, by a mean 1.6 to 1.9 eV a molecule (47% to 57% of the mean size). Their spread doesn't show this error, and how it's shared among the steps is unknown.", "A random 162 steps were searched again on PET-MAD alone, about three times as hard and from another seed. In rev-vdW-DF2 its top was over 0.1 eV lower (about 14% of a typical barrier) in 24, and that much higher in 11. Only 10 of the lower ones were converged saddles that lead to the products, and those were at most 0.5 eV lower.", "As a test of the program alone, VASP made r²SCAN+rVV10 single points on the same structures for 1099 steps of smaller fragments without spin. Its barriers differed from our DFT code's by a mean 0.004 eV (0.6% of their mean size), and by at most 0.03."], "outcome": "The top is a saddle that was converged on DFT's forces, with a negative curvature along its mode. DFT relaxations from its two sides gave the structures before and after it. Those could stop at 0.05 eV/Å, so either may be a shelf and no true minimum.", "top_above_the_reactants_eV": {"rev-vdW-DF2": 1.14, "r²SCAN+rVV10": 1.27, "optB88-vdW": 1.17, "RPBE": 1.47, "range": "0.33 eV, 26% of their mean size (0.13 eV without RPBE)"}, "top_above_the_free_molecule_eV": {"rev-vdW-DF2": -2.19, "r²SCAN+rVV10": -2.66, "optB88-vdW": -2.08, "RPBE": -1.51, "range": "1.15 eV, 55% of their mean size (0.58 eV without RPBE)", "signs": "agree"}, "reaction_energy_eV": {"rev-vdW-DF2": 1.03, "r²SCAN+rVV10": 1.14, "optB88-vdW": 1.08, "RPBE": 1.39, "range": "0.36 eV, 31% of their mean size (0.11 eV without RPBE)", "signs": "agree"}, "rates": {"about": "By transition-state theory, at kT/h over the highest in free energy of the top and the two sides, with no tunnelling, diffusion or count of equivalent paths. Where two fragments meet, a constant is per site, and is to be multiplied by both coverages. The adsorbate's atoms vibrate harmonically on a rigid slab, with imaginary modes and those under 50 cm⁻¹ raised to that, which understates the entropy of what is loosely bound.", "°C": [200, 300, 400], "forward": {"rev-vdW-DF2_zero_point_change_to_the_top_eV": -0.02, "rev-vdW-DF2_prefactor_over_the_top_at_300_°C_per_s": "1.6e+12", "log10_rate_constant_per_s": {"rev-vdW-DF2": [0.3, 2.4, 3.9], "r²SCAN+rVV10": [-1.2, 1.2, 2.8], "optB88-vdW": [0.0, 2.1, 3.6], "RPBE": [-3.3, -0.6, 1.3], "range": [3.6, 3.0, 2.6], "range_without_RPBE": [1.5, 1.2, 1.1]}}, "backward": {"rev-vdW-DF2_zero_point_change_to_the_top_eV": -0.01, "rev-vdW-DF2_prefactor_over_the_top_at_300_°C_per_s": "2.4e+12", "log10_rate_constant_per_s": {"rev-vdW-DF2": [11.3, 11.5, 11.7], "r²SCAN+rVV10": [11.0, 11.3, 11.5], "optB88-vdW": [11.6, 11.7, 11.8], "RPBE": [11.6, 11.8, 11.9], "range": [0.6, 0.5, 0.4], "range_without_RPBE": [0.6, 0.4, 0.3]}}, "from_the_gas": {"about": "Of an ideal gas that is trapped at every collision, and then either leaves or takes this step, on 15 sites a nm².", "collisions_per_site_and_s_at_10_Pa": [10000.0, 9300.0, 8600.0], "log10_chance_per_collision": {"rev-vdW-DF2": [0.0, 0.0, 0.0], "r²SCAN+rVV10": [0.0, 0.0, 0.0], "optB88-vdW": [0.0, 0.0, 0.0], "RPBE": [0.0, 0.0, 0.0], "range": [0.0, 0.0, 0.0], "range_without_RPBE": [0.0, 0.0, 0.0]}}}, "in_rev-vdW-DF2": {"apart": {"AlCl*": "Al to 2 Al and 2 Ir", "Al*": "Al to 2 Al and 2 Ir", "Cl*": "Cl to 2 Al and 1 Ir"}, "along_the_path": {"before": {"eV_against_the_top_on_the_structures_mesh": -1.12, "parting_Al1–Cl2_Å": 2.1, "bonded": "Al to 2 Al and 2 Ir"}, "top": {"eV_against_the_top_on_the_structures_mesh": 0.0, "parting_Al1–Cl2_Å": 2.78, "bonded": "Al to 2 Al and 2 Ir; Cl to 1 Al"}, "after": {"eV_against_the_top_on_the_structures_mesh": -0.07, "parting_Al1–Cl2_Å": 3.36, "bonded": "Al to 2 Al and 2 Ir; Cl to 1 Al and 1 Ir"}}, "at_the_top": {"bonds_to_the_slab_Å": {"Al1–Ir(s)": [2.42, 2.45], "Al1–Al(s)": [2.73, 3.0], "Cl2–Al(s)": [2.43]}, "own_bonds_Å": {"Al1–Cl2": 2.78}, "bader_charge_e": 0.58, "bader_charges_e": {"Al1": 1.31, "Cl2": -0.72}, "work_function_eV": {"clean": 5.22, "with_it": 4.89}, "d_band_centre_of_the_bonded_atoms_when_clean_eV": -1.69, "largest_move_of_a_slab_atom_Å": 0.18, "wavenumbers_cm-1": "112i 78 140 200 217 306", "structure_Å": "Al1 0.00 0.00 1.73; Cl2 2.50 -1.15 2.09; Al(s) -2.01 1.32 -0.07; Al(s) 1.55 -1.26 -0.14; Ir(s) 0.66 1.32 -0.19; Ir(s) -1.08 -1.18 -0.13"}}, "notes": ["No barrier was sought between the gas and its adsorbed state."], "run_times": ["a search for a fragment's poses with the learned potential PET-MAD (66 atoms): 222 s on 16 vCPUs (Intel Xeon).", "a search for a step's saddles with the learned potential PET-MAD (66 atoms): 283 s on 16 vCPUs (AMD EPYC).", "rev-vdW-DF2 search for a saddle and its ends in our DFT code, with the learned potential PET-MAD choosing the steps (66 atoms): 691 s on 16 vCPUs (Intel Xeon).", "rev-vdW-DF2 relaxation of a slab in our DFT code (64 atoms): 18 s on 16 vCPUs (AMD EPYC).", "rev-vdW-DF2 single point on a slab in our DFT code, with a search for lower electronic states, 3 runs (64 to 66 atoms): 18 to 222 s each on 16 vCPUs (AMD EPYC, Intel Xeon).", "r²SCAN+rVV10 single point on a slab in our DFT code, with a search for lower electronic states, 2 runs (64 to 66 atoms): 67 to 125 s each on 16 vCPUs (AMD EPYC, Intel Xeon).", "optB88-vdW single point on a slab in our DFT code, with a search for lower electronic states, 2 runs (64 to 66 atoms): 24 to 112 s each on 16 vCPUs (AMD EPYC, Intel Xeon).", "RPBE single point on a slab in our DFT code, with a search for lower electronic states, 2 runs (64 to 66 atoms): 18 to 27 s each on 16 vCPUs (AMD EPYC).", "searches for saddles and their ends with a learned potential, and not DFT (66 atoms): 5 s on one shared H100.", "rev-vdW-DF2 force constants of an adsorbate by finite differences in our DFT code (66 atoms): 197 s on 16 vCPUs (AMD EPYC)."]}